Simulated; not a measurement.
{"formula": "Ca3GaGe2", "space_group": "Pnma", "property": "Bader charges", "method": {"name": "r²SCAN, with Bader's analysis of the density", "program": "our DFT code", "known_error": "In our tests on over 100 crystals, our DFT code's and VASP's mean charges of an element differed by 0.01 e in the median, and by about 0.3 e at most, in perchlorates, where our DFT code's match a calculation with all the electrons."}, "notes": ["Sites are numbered by element in the order of the structure's list, and are given only where an element's atoms differ by 0.05 e or more.", "A Bader charge is not an oxidation state: in a salt it's usually smaller, and in an alloy it also counts how the atoms share the space.", "Our own script averages the atoms' charges, and gives any maximum of the density on a bond between two like atoms of a non-metal or metalloid to those atoms.", "Electrons between the atoms, as in an electride, count as an atom's unless the density has a maximum there."], "values": {"mean_charges_e": {"Ca": 1.35, "Ga": -0.65, "Ge": -1.7}, "charges_of_unlike_sites_e": {"Ge1": -1.9, "Ge2": -1.49}, "mean_basin_volumes_Å3": {"Ca": 15.9, "Ga": 26.7, "Ge": 39.6}}, "structure": {"cell": {"a": 11.795, "b": 4.255, "c": 12.236}, "sites": [["Ca", "4c", 0.0681, 0.25, 0.1144], ["Ca", "4c", 0.1947, 0.25, 0.8054], ["Ca", "4c", 0.3742, 0.25, 0.0542], ["Ga", "4c", 0.1398, 0.25, 0.3541], ["Ge", "4c", 0.3053, 0.25, 0.4877], ["Ge", "4c", 0.4728, 0.25, 0.8166]], "relaxed_in": "r²SCAN", "starting_structure": "a calculated one from the Alexandria database"}, "ground_state": {"method": "r²SCAN", "program": "our DFT code", "energy_above_hull_meV_per_atom": 62, "magnetic_order": "none"}, "run_times": {"this_property": ["Our DFT code, r²SCAN single point with Bader charges (24 atoms, 144 k-points, spin-polarised): 2.6 min on 16 vCPUs (Intel Xeon)."]}}